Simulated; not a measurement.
{"formula": "La2Ni3IrSb4", "space_group": "P-4m2", "property": "Mössbauer parameters", "of": {"nucleus": "193Ir"}, "method": {"name": "r²SCAN", "program": "dft", "known_error": "These runs use's own PAW data, which differ from the ground state's."}, "notes": ["Spin–orbit coupling is left out, which can move the gradients at and beside Ir and Sb. In our tests it moved some heavy elements' by next to nothing, and Bi's in Bi₂Se₃ by over half."], "values": {"sites": {"Ir": {"isomer_shift_mm_per_s": -0.74, "quadrupole_splitting_mm_per_s": -1.89, "Vzz_1e21_V_per_m2": -12.2, "asymmetry": 0, "Vzz_axis": "along c"}}}, "structure": {"cell": {"a": 4.53, "c": 10.081}, "sites": [["La", "2g", 0, 0.5, 0.2422], ["Ni", "1a", 0, 0, 0], ["Ni", "2g", 0, 0.5, 0.6176], ["Ir", "1b", 0.5, 0.5, 0], ["Sb", "1c", 0.5, 0.5, 0.5], ["Sb", "1d", 0, 0, 0.5], ["Sb", "2g", 0, 0.5, 0.8673]], "relaxed_in": "r²SCAN", "starting_structure": "a calculated one from the Alexandria database"}, "ground_state": {"method": "r²SCAN", "program": "dft", "energy_above_hull_meV_per_atom": 33, "magnetic_order": "none"}, "notes_on_the_results": {"notes": ["The parameters are for atoms at rest. Velocities are for the γ ray of 73 keV. The splitting has the sign of eQVzz, for the ground level's tabulated quadrupole moment Q of +751 mb (Stone, IAEA, INDC(NDS)-0833, 2021).", "By Löwdin's projections in the DFT code, Ir's d orbitals hold 8.26 electrons, and dxy + dx²−y² − (dxz + dyz)/2 − dz² is −0.03, with z along the axis of Vzz. These counts move charge from anions to cations, so they compare only between sites with like neighbours, and to about 0.03 electron. A positive imbalance makes Vzz more positive, but uneven p orbitals, which aren't counted, often outweigh it.", "The isomer shift is against Ir metal, from the density at the nucleus by a straight line that is fitted to the measured shifts of 7 sites. So few sites make the known error itself unsure, and five of them are complex ions, which we calculated in salts of our own choice."]}, "run_times": {"this_property": ["r²SCAN single point with electric field gradients (10 atoms, 1,960 k-points): 3.0 min on 4 vCPUs (Intel Xeon).", "r²SCAN single point with electric field gradients on a coarser k-mesh as a check (10 atoms, 968 k-points): 57 s on 4 vCPUs (Intel Xeon).", "r²SCAN single point (10 atoms, 432 k-points): 66 s on 4 vCPUs (AMD EPYC).", "Together these used 20 vCPU-minutes."]}}